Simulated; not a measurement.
{"film": "amorphous InGaZnO₄", "defect": "one added H", "method": "Plane-wave PAW DFT in VASP 6.6.1, with the potentials In_d, Ga_d_GW, Zn, O and H, at 450 eV, in a periodic amorphous cell of about 72 metal atoms, made self-consistent at the one k-point (¼, ¼, ¼). Each run begins with a rough one in PBEsol, which in a charged cell gives a BRMIX warning, as it starts from neutral atoms. Every run is a single point at a structure that r²SCAN relaxed in our DFT code, in a cell that a learned potential had quenched. A defect's structure is a minimum from a search about one site. It needn't be the lowest there, nor its charge the stable one. The cell has one defect for about 100 O, and a uniform background cancels any charge. Its O are matched to the perfect film's by the least movement, which also names any vacant site, and a distance from the defect is from the nearest of that site and its H. r²SCAN and LAK are meta-GGAs, and HSE06 is a screened hybrid. A quadrupole coupling, as NMR sees it, is C_Q = eQV_zz/h, where V_zz is the largest principal value in size of the electric field gradient at the nucleus, with the atoms at rest and no spin. η is that tensor's asymmetry, from 0 to 1, and near 1 the sign of C_Q means little. Q is 2.85783 for ²H, −25.58 for ¹⁷O, 772 for ¹¹⁵In, 107 for ⁷¹Ga and 122 for ⁶⁷Zn, in mb (Pyykkö, Mol. Phys. 116, 1328, 2018), the last good to 8%. The cores are frozen, so their polarisation is left out. The atoms described are any H, any hydroxyl's O, the nearest metal to any H on metal and, where electrons are trapped, the nearby metal or pair of metals whose spheres gain most s electrons in r²SCAN. Beside an H, those must also match the metals that hold the electrons in our DFT code. If that leaves no O or no metal, the most changed one is added, which is that within 4 Å whose 1s level the defect moves most, up or down. In, Ga and Zn count as bonded to O within 2.65, 2.35 and 2.5 Å, and to H within 2.45, 2.2 and 2.25, and H to O within 1.3.", "film's_making": "The film is modelled by 8 cubic, periodic and stoichiometric cells of 168 atoms, with no surface and no hydrogen of their own. A learned potential cooled each from a melt, at 10 K/ps from 1,900 to 700 K, at no pressure. r²SCAN relaxed the cells to zero pressure, though a cube keeps a shear stress of about 1 GPa, and aged them: it put a vacancy (neutral, and +2) or a proton at each O, or a hydride beside each metal atom, relaxed, undid that and relaxed again, and kept any form that was over 0.04 eV lower with no O–O or metal–metal bond. A wider search can still find lower ones. A sputtered or ALD film isn't made so, and its structure may differ.", "known_errors": "Against PySCF's r²SCAN with all electrons in 11 small molecules, the gradients at In, Ga and Zn were on average 10 to 12% too small with the usual potentials, and 2 to 4% with semicore ones, which free the next s and p shells. With either they were about 4% too small at O, and 3% too large at H. In four cells of amorphous InGaZnO₄, semicore potentials raised In's by 10%, Ga's by 9% and Zn's by 4%. No value here is corrected for that. In five defects' cells with the usual potentials, a cutoff of 600 eV or four k-points moved an element's in r²SCAN by under 1% on average. No larger cell was tried, and no second code has repeated a film.", "lab_check": "Against seven measured couplings of Zn, Ga and O in crystalline oxides and hydroxides, r²SCAN's median miss was 20%, which misses our bar of 15%, LAK's 20% and HSE06's 18%. r²SCAN's were 20 to 26% too small at three Ga, 43% at the one Zn, and up to 17% too large at three O. With semicore potentials, which we tried afterwards, its median miss was 18%. We found none at In or H, or in a film.", "series": "Quadrupole couplings: added H atoms in amorphous InGaZnO₄", "cell": {"name": "cell 7, site 145", "atoms_with_no_defect": "In24 Ga24 Zn24 O96", "side_Å": 12.85, "film's_density_g/cm³": 5.84}, "charge": "+1", "hydrogen_is": "a hydroxyl", "atoms_within_4_Å_of_the_defect_or_described_below,_by_their_numbers_in_this_cell,_xyz_in_Å": "H 168: 0.00 0.00 0.00; O 157: -0.57 0.30 0.75; O 107: 1.06 -0.57 -1.40; Zn 58: -2.16 0.33 -0.53; O 109: -0.88 1.49 -1.87; In 15: 2.42 -0.88 0.25; Ga 35: -0.59 -1.20 2.32; In 16: 0.66 1.87 1.95; O 138: 1.05 -2.18 1.51; Ga 44: 0.90 0.94 -2.55; O 152: 2.41 1.32 0.83; O 108: -1.96 -1.33 -1.65; O 145: -1.84 -2.16 1.20; Zn 49: -0.32 -2.00 -2.46; O 81: 0.62 0.09 3.16; O 79: 1.58 2.63 -1.85; In 12: -1.10 3.32 -0.90; Ga 45: -2.19 -2.88 -0.52; O 116: -0.01 3.59 0.84; Zn 67: 0.94 -3.66 0.13; O 98: -2.00 -0.21 3.24; O 75: -0.54 -3.62 -1.22; Ga 43: 2.82 2.67 -0.43; O 101: -3.80 0.32 0.91; Zn 52: -2.85 1.35 2.35; O 131: 2.55 -2.95 -0.80", "about_this_form": ["A wider search in r²SCAN has since found a lower form at this site and charge."], "nuclei": [{"nucleus": "²H of atom 168", "is": "a hydroxyl's H", "neighbours_(and_how_many_O_each_metal_has)": "nearest O at 0.986 and 1.85 Å; its O has Zn at 2.04 Å (5 O), Ga at 2.17 Å (6 O), In at 2.32 Å (6 O)", "C_Q_MHz": {"r²SCAN": 0.229, "LAK": 0.228, "HSE06": 0.231}, "η": {"r²SCAN": 0.08, "LAK": 0.08, "HSE06": 0.08}}, {"nucleus": "¹⁷O of atom 157", "is": "a hydroxyl's O", "neighbours_(and_how_many_O_each_metal_has)": "Zn at 2.04 Å (5 O), Ga at 2.17 Å (6 O), In at 2.32 Å (6 O); H at 0.986 Å", "from_the_defect_Å": 0.99, "in_the_perfect_film": "Zn at 1.86 Å (4 O), Ga at 2.03 Å (6 O), Zn at 2.11 Å (5 O), In at 2.24 Å (6 O)", "moved_from_there_Å": 0.35, "in_the_perfect_film_in_r²SCAN": {"C_Q_MHz": -1.14, "η": 0.95}, "C_Q_MHz": {"r²SCAN": -4.89, "LAK": -5.21, "HSE06": -4.91}, "η": {"r²SCAN": 0.53, "LAK": 0.46, "HSE06": 0.53}}, {"nucleus": "⁶⁷Zn of atom 58", "is": "the most changed metal within 4 Å", "neighbours": "O at 2.02, 2.04, 2.06, 2.18 and 2.19 Å; nearest metal In at 3.01 Å", "from_the_defect_Å": 2.25, "in_the_perfect_film": "O at 1.86, 1.91, 2.02 and 2.11 Å; nearest metal Ga at 2.88 Å", "moved_from_there_Å": 1.31, "in_the_perfect_film_in_r²SCAN": {"C_Q_MHz": -28.8, "η": 0.78}, "C_Q_MHz": {"r²SCAN": -14.7, "LAK": -15.0, "HSE06": -14.9}, "η": {"r²SCAN": 0.67, "LAK": 0.68, "HSE06": 0.67}}], "other_atoms_within_4_Å": {"columns": "the atom (and its neighbours), its distance from the defect in Å, C_Q in MHz in the perfect film in r²SCAN, the same here in r²SCAN, LAK and HSE06, and η here in r²SCAN", "rows": ["O 107 (In2GaZn) 1.85 -3.54 -3.76 -3.57 -3.94 0.64", "O 109 (In2GaZn) 2.55 -3.20 -3.37 -3.19 -3.54 0.68", "In 15 (6 O) 2.59 -270 -248 -248 -263 0.48", "Ga 35 (6 O) 2.68 13.1 18.1 18.5 18.6 0.41", "In 16 (6 O) 2.78 90 106 106 111 0.59", "O 138 (InGaZn2) 2.85 1.66 1.20 1.12 1.31 0.85", "Ga 44 (5 O) 2.86 -15.5 -11.7 -11.7 -12.0 0.72", "O 152 (In2GaZn) 2.87 -1.64 -1.76 -1.70 -1.83 0.52", "O 108 (InGaZn2) 2.89 -1.25 2.38 2.25 2.45 0.41", "O 145 (In2Ga2) 3.08 -2.95 -2.65 -2.54 -2.73 0.33", "Zn 49 (5 O, was 4 O) 3.18 -25.7 -29.1 -29.5 -30.4 0.08", "O 81 (In2Ga2) 3.22 3.33 3.22 3.03 3.34 0.22", "O 79 (Ga3) 3.59 6.16 5.91 5.57 6.10 0.13", "In 12 (5 O) 3.61 -171 -159 -158 -168 0.82", "Ga 45 (5 O) 3.66 15.4 18.5 18.5 19.3 0.09", "O 116 (In2Ga) 3.68 4.33 4.41 4.19 4.53 0.18", "Zn 67 (4 O) 3.78 -13.2 -13.0 -13.3 -13.7 0.20", "O 98 (InGaZn2) 3.81 1.78 1.93 1.85 1.95 0.85", "O 75 (InGaZn2) 3.86 -1.91 -2.09 -1.95 -2.23 0.86", "Ga 43 (4 O) 3.91 9.4 -8.5 -8.5 -8.8 0.88", "O 101 (InGaZn2, was InGaZn) 3.92 3.89 2.88 2.81 3.00 0.79", "Zn 52 (5 O) 3.93 24.7 18.6 19.1 18.7 0.44", "O 131 (In2GaZn) 3.98 3.41 3.05 2.81 3.23 0.77"]}, "run_times": ["r²SCAN ground state, with core levels and field gradients, in VASP, 2 runs (168 to 169 atoms): 541 to 958 s each on 16 vCPUs (AMD EPYC).", "LAK ground state, with core levels and field gradients, in VASP (169 atoms): 1,025 s on 16 vCPUs (AMD EPYC).", "HSE06 ground state, with core levels and field gradients, in VASP (169 atoms): 2,028 s on 16 vCPUs (Intel Xeon)."]}